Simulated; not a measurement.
{"formula": "Sc5NiPd2", "space_group": "Pbam", "property": "Bader charges", "method": {"name": "r²SCAN, with Bader's analysis of the density", "program": "our DFT code", "known_error": "In our tests on over 100 crystals, our DFT code's and VASP's mean charges of an element differed by 0.01 e in the median, and by about 0.3 e at most, in perchlorates, where our DFT code's match a calculation with all the electrons."}, "notes": ["Sites are numbered by element in the order of the structure's list, and are given only where an element's atoms differ by 0.05 e or more.", "A Bader charge is not an oxidation state: in a salt it's usually smaller, and in an alloy it also counts how the atoms share the space.", "Our own script averages the atoms' charges, and gives any maximum of the density on a bond between two like atoms of a non-metal or metalloid to those atoms.", "Electrons between the atoms, as in an electride, count as an atom's unless the density has a maximum there."], "values": {"mean_charges_e": {"Sc": 1.41, "Ni": -2.45, "Pd": -2.29}, "charges_of_unlike_sites_e": {"Sc1": 1.43, "Sc2": 1.37, "Sc3": 1.43}, "mean_basin_volumes_Å3": {"Sc": 12.5, "Ni": 28.9, "Pd": 30.8}}, "structure": {"cell": {"a": 6.196, "b": 10.843, "c": 4.55}, "sites": [["Sc", "2a", 0, 0, 0], ["Sc", "4g", 0.1499, 0.2882, 0], ["Sc", "4h", 0.1731, 0.5979, 0.5], ["Ni", "2c", 0, 0.5, 0], ["Pd", "4h", 0.0991, 0.8559, 0.5]], "relaxed_in": "r²SCAN", "starting_structure": "a calculated one from the Alexandria database"}, "ground_state": {"method": "r²SCAN", "program": "our DFT code", "energy_above_hull_meV_per_atom": 50, "magnetic_order": "none"}, "run_times": {"this_property": ["Our DFT code, r²SCAN single point with Bader charges (16 atoms, 288 k-points): 11 s on 16 vCPUs (AMD EPYC)."]}}